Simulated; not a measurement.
{"formula": "C16H6AuCuF10N2", "space_group": "P1", "property": "Mössbauer parameters", "of": {"nucleus": "197Au"}, "method": {"name": "r²SCAN+rVV10", "program": "dft", "known_error": "Those of linear gold(I) were 11 to 38% too small, and those of square-planar gold(III) up to 1.9 mm/s off, most of all where the measured one is near zero."}, "notes": ["Spin–orbit coupling is left out, which can move the gradients at and beside Au. In our tests it moved some heavy elements' by next to nothing, and Bi's in Bi₂Se₃ by over half.", "The line was fitted to shifts from −1.47 to +2.45 mm/s, so one outside that range may be further off.", "The remaining notes are on the crystal's structure and ground state.", "r²SCAN+rVV10 puts Cu's and Ag's filled d levels too high, so such a compound's gap is typically 0.6 to 1.1 eV too narrow, and can close."], "values": {"sites": {"Au": {"isomer_shift_mm_per_s": null, "quadrupole_splitting_mm_per_s": -9.77, "Vzz_1e21_V_per_m2": -92.0, "asymmetry": 0.06, "Vzz_axis": "towards a neighbouring C"}}}, "structure": {"cell": {"a": 6.357, "b": 7.461, "c": 8.744, "alpha": 83.52, "beta": 88.26, "gamma": 78.82}, "sites": [["Cu", "1a", 0.0013, -0.0016, 0.0004], ["Au", "1a", 0.4398, 0.9968, 0.9951], ["C", "1a", 0.0936, 0.6344, 0.8821], ["C", "1a", 0.1389, 0.4686, 0.8087], ["C", "1a", 0.1689, 0.1076, 0.5111], ["C", "1a", 0.2042, 0.9322, 0.4661], ["C", "1a", 0.2077, 0.2523, 0.4067], ["C", "1a", 0.2828, 0.2174, 0.2608], ["C", "1a", 0.2759, 0.9053, 0.3176], ["C", "1a", 0.32, 0.0444, 0.2096], ["C", "1a", 0.5655, 0.949, 0.7821], ["C", "1a", 0.6041, 0.7772, 0.729], ["C", "1a", 0.6134, 0.0891, 0.6769], ["C", "1a", 0.6871, 0.0646, 0.5283], ["C", "1a", 0.6817, 0.7445, 0.5829], ["C", "1a", 0.7397, 0.525, 0.1753], ["C", "1a", 0.7221, 0.8905, 0.4808], ["C", "1a", 0.8069, 0.3574, 0.1062], ["N", "1a", 0.0547, 0.7695, 0.9383], ["N", "1a", 0.8692, 0.2217, 0.0541], ["H", "1a", -0.0103, 0.4359, 0.7712], ["H", "1a", 0.2427, 0.4875, 0.7091], ["H", "1a", 0.2212, 0.3544, 0.8881], ["H", "1a", 0.6292, 0.5034, 0.2702], ["H", "1a", 0.6586, 0.6343, 0.0912], ["H", "1a", 0.88, 0.5666, 0.2192], ["F", "1a", 0.0958, 0.1386, 0.6524], ["F", "1a", 0.173, 0.4224, 0.4495], ["F", "1a", 0.17, 0.7905, 0.566], ["F", "1a", 0.303, 0.7315, 0.2808], ["F", "1a", 0.3157, 0.365, 0.1643], ["F", "1a", 0.5855, 0.2622, 0.7157], ["F", "1a", 0.5663, 0.6284, 0.822], ["F", "1a", 0.7153, 0.5755, 0.5376], ["F", "1a", 0.7219, 0.2078, 0.4302], ["F", "1a", 0.7954, 0.8621, 0.339]], "relaxed_in": "r²SCAN+rVV10", "starting_structure": "a measured one from the Crystallography Open Database"}, "ground_state": {"method": "r²SCAN+rVV10", "program": "dft", "energy_above_hull_meV_per_atom": 397, "magnetic_order": "none"}, "notes_on_the_results": {"notes": ["The parameters are for atoms at rest. Velocities are for the γ ray of 77.3 keV. The splitting has the sign of eQVzz, for the ground level's tabulated quadrupole moment Q of +547 mb (Stone, IAEA, INDC(NDS)-0833, 2021).", "At Au the isomer shift comes out as +4.98 mm/s.", "By Löwdin's projections in the DFT code, Au's d orbitals hold 9.57 electrons, and dxy + dx²−y² − (dxz + dyz)/2 − dz² is +0.34, with z along the axis of Vzz. These counts move charge from anions to cations, so they compare only between sites with like neighbours, and to about 0.03 electron. A positive imbalance makes Vzz more positive, but uneven p orbitals, which aren't counted, often outweigh it.", "The isomer shift is against a source in Pt, from the density at the nucleus by a straight line that is fitted to the measured shifts of 12 sites. It misses those by nearly a fifth of their range, so the shift isn't given as a value.", "The remaining notes are on the crystal's structure and ground state.", "Its volume ends 8% smaller than in the measured structure from which it began. The calculation leaves out thermal and zero-point expansion."]}, "run_times": {"this_property": ["r²SCAN+rVV10 single point with electric field gradients (36 atoms, 100 k-points): 2.9 min on 4 vCPUs (Intel Xeon).", "r²SCAN+rVV10 single point (36 atoms, 100 k-points): 80 s on 16 vCPUs (Intel Xeon).", "Together these used 33 vCPU-minutes."]}}